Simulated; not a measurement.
{"property": "adsorption energy", "adsorbate": "Si2H6", "adsorbate_name": "disilane", "adsorbate_formula": "H6Si2", "surface": "bare monoclinic HfO₂(001)", "series": ["Adsorption of Si2H6 on monoclinic HfO₂(001), changing how the surface is ended"], "definition": "The energy of the slab with one adsorbate, less those of the relaxed clean slab and the free adsorbate, so that a negative one means binding. It has no zero-point, thermal or spin–orbit term.", "method": "Plane-wave PAW DFT, with a dipole correction and Gaussian smearing of 0.01 eV, extrapolated to none. r²SCAN+rVV10 relaxed the slabs at a cutoff of 570 eV with the Γ point. rev-vdW-DF2, RPBE-D3, HSE06-D3 and ωB97M-V are self-consistent single points on those structures, at 510 eV (570 for ωB97M-V). D3 is the dftd3 library's, with zero damping for RPBE and Becke–Johnson damping for HSE06. The free adsorbate is in a box, at Γ. The DFT code's cutoffs are the middle of a smooth edge, and its single points have its search for lower electronic states. The slab's runs have no spin, and that with the adsorbate was tested for a magnetic state.", "slab": "The slab was cut from the bulk crystal, with 4 trilayers, of which the lowest is held. Its back is bare and relaxed. Its cell has 64 O and 32 Hf, and one adsorbate on one side, which is 0.95 per nm².", "search": "The learned potential PET-MAD with D3 proposed poses from 80 starts and 48 further moves, and a second search proposed other sites for a product. DFT took a few steps in 12 trials, and went on to relax 5. The search was for the whole molecule, and didn't look for its reactions, whose products may lie much lower. Starts were put in contact, so a barrier may lie between the gas and a structure here.", "known_errors": "Against 25 measured energies of small molecules on bare MgO, TiO₂ and ZnO, r²SCAN+rVV10 passed our check. It missed them by 0.12 eV on average (20% of their mean), always binding too strongly, and changes between like cases by 0.08 eV (23%). The other methods' errors in the energies were 9% in rev-vdW-DF2, 17% in RPBE-D3, 24% in HSE06-D3 and 19% in ωB97M-V. None of those adsorbates had Si, so this case counts as unchecked. In 76 adsorptions of molecules on silicon and, less often, its oxide and nitride, mostly weak ones, the mean differences from our values corrected to CCSD(T) were 8% (0.05 eV) for r²SCAN+rVV10, 10% for rev-vdW-DF2, 12% for ωB97M-V, 15% for RPBE-D3 and 17% for HSE06-D3. In 70 random cases, two searches that were at least as thorough as this one differed by over 0.05 eV in five (by up to 1.2 eV, or about 50%), and in a sixth only one of them found a minimum with the molecule whole. So a lower structure is missed in a few per cent or more. In 25 cases, 1.3 to 2 times the area moved the energy by 0.02 eV on average (1%), and 0.19 at most. In 27 cases on nine crystalline faces, a slab half as thick again moved it by 0.01 eV on average (1%) and 0.08 at most, but on rutile TiO₂(110) the thickness moved it by up to 0.3 eV (12%).", "notes": ["The energies here count from a higher, metastable form."], "adsorption_energy_eV": {"r²SCAN+rVV10": -1.7, "rev-vdW-DF2": -1.32, "RPBE-D3": -1.1, "HSE06-D3": -1.91, "ωB97M-V": -1.62}, "agreement": "The 5 functionals agree on the sign. They span 0.81 eV, or 48% of r²SCAN+rVV10's value.", "lower_product_from_another_start": {"about": "So in r²SCAN+rVV10 the whole adsorbate is at best metastable. The barrier to this wasn't calculated and may be high, and other products may lie lower.", "binding": "It is split into H5Si2 (bonded to the surface's Hf and O) and H (bonded to the surface's Hf). Within the adsorbate 1 Si–H bond opened. Within the slab 1 Hf–O bond opened and 1 Hf–O bond formed.", "energy_from_the_same_zero_eV": {"r²SCAN+rVV10": -2.13, "rev-vdW-DF2": -1.76, "RPBE-D3": -1.49, "HSE06-D3": -2.36, "ωB97M-V": -2.21}}, "in_r²SCAN+rVV10": {"geometry": {"about": "A bond here is a distance within 0.4 Å of the sum of two covalent radii, or 0.3 Å with H.", "binding": "1 of its Si is bonded to 1 Hf and 1 O of the surface; 3 of its H are each bonded to 1 Hf of the surface. Within the slab 1 Hf–O bond opened and 1 Hf–O bond formed.", "bonds_to_the_surface": {"adsorbate Si (which had bonds to 3 H and 1 Si) to surface O (which had bonds to 2 Hf)": {"ang": [1.7], "bond_index_ICOBI": [0.65]}, "adsorbate H (which had bonds to 1 Si) to surface Hf (which had bonds to 5 O)": {"ang": [2.04, 2.08], "bond_index_ICOBI": [0.32, 0.25]}, "adsorbate Si (which had bonds to 3 H and 1 Si) to surface Hf (which had bonds to 5 O)": {"ang": [2.94], "bond_index_ICOBI": [0.19]}, "adsorbate H (which had bonds to 1 Si) to surface Hf (which had bonds to 6 O)": {"ang": [2.19], "bond_index_ICOBI": [0.17]}}, "height_of_its_lowest_Si_over_the_outermost_O_ang": 0.9, "its_most_changed_bonds_free_and_adsorbed_ang": {"Si–H": [[1.485, 1.705], [1.485, 1.566], [1.485, 1.554], [1.485, 1.481]], "Si–Si": [[2.335, 2.331]]}, "largest_move_in_the_slab_but_for_H_ang": {"O": 1.77}, "shortest_distance_to_its_periodic_images_ang": 7.42}, "parts_of_the_energy_eV": {"straining_the_slab": 1.37, "straining_the_adsorbate": 1.86, "joining_the_two_in_those_shapes": -4.93}, "rVV10's_term_within_the_whole_eV": -0.35, "bader_charges_e": {"warning": "Some basins in these runs were ill defined or lay off the nuclei, so these charges are less sure than usual.", "net_on_the_adsorbate's_atoms": 0.24, "at_its_closest_bonds_before_and_after": {"surface O (which had bonds to 2 Hf)": [-1.32, -1.52], "adsorbate Si (which had bonds to 3 H and 1 Si)": [2.05, 1.8], "surface Hf (which had bonds to 5 O)": [2.65, 2.53], "adsorbate H (which had bonds to 1 Si)": [-0.68, -0.66]}}, "dipole_of_the_free_adsorbate_debye": 0.0, "shift_of_the_vacuum_level_on_adsorption_eV": -0.3, "other_relaxed_structures": [{"binding": "1 of its H is bonded to 1 Hf of the surface.", "closest_bonds": ["adsorbate H (which had bonds to 1 Si) to surface Hf (which had bonds to 5 O), 2.25 Å"], "energy_from_the_same_zero_eV": -0.86}], "structure": {"about": "In Å, from the slab's nearest atom, with z along the outward normal.", "cell_ang": [[10.179, 0.0, 0.0], [0.0, 10.368, 0.0], [0.0, 0.0, 31.0]], "adsorbate": ["Si -1.54 0.11 3.10", "H -0.15 0.27 3.59", "H -2.37 1.27 3.51", "H -2.13 -1.15 3.63", "Si -1.52 0.03 0.77", "H -1.77 1.49 0.29", "H -3.20 -0.02 0.51", "H -1.70 -1.46 0.33"], "nearest_atoms_of_the_slab": ["O 0.00 0.00 0.00", "Hf -3.49 1.45 -0.88", "Hf -0.20 -1.70 -1.24", "O -2.10 2.59 -1.71", "O -1.92 -2.70 -1.74", "O 0.57 2.71 -0.06", "O -4.10 -0.18 -2.00", "O 0.76 -3.00 -0.08", "O -4.50 -2.64 -0.07", "Hf -0.64 3.86 -1.14", "O -4.65 2.65 0.03", "Hf -3.28 -3.90 -0.97", "Hf -5.65 -1.34 -1.16", "O -1.33 -0.52 -2.83", "Hf 1.63 1.18 -0.89", "O -1.84 5.18 -0.28", "O -6.89 0.00 -0.37", "O 0.63 2.15 -2.62"]}}, "orbital_levels_from_the_vacuum_eV": {"about": "A thin slab's edges differ from a thick crystal's, and may be those of either face. An empty level within 1.2 eV of the vacuum is left out.", "r²SCAN+rVV10": {"clean_slab_over_the_whole_zone": {"highest_filled": -7.39, "lowest_empty": -3.16}, "free_adsorbate": {"highest_filled": -7.5}, "with_the_adsorbate_on_the_mesh": {"highest_filled": -7.09, "lowest_empty": -2.88, "shares_of_those_on_the_adsorbate": [0.03, 0.43]}}, "HSE06": {"clean_slab_over_the_whole_zone": {"highest_filled": -8.09, "lowest_empty": -2.76}, "free_adsorbate": {"highest_filled": -8.0}, "with_the_adsorbate_on_the_mesh": {"highest_filled": -7.75, "lowest_empty": -2.53, "shares_of_those_on_the_adsorbate": [0.36, 0.46]}}}, "runs_below": "They are those on the slab with its adsorbate, and any that ran out of memory. The references' had like inputs, and are left out with their warnings. The first steps were stopped after six on purpose, which the DFT code can call a failure.", "run_times": ["search for poses with the learned potential PET-MAD-S 1.6.0 and D3 (104 atoms): 1,015 s on 16 vCPUs (AMD EPYC).", "r²SCAN+rVV10 first steps from several poses in the DFT code, 4 runs (104 atoms): 96 to 946 s each on 8 vCPUs (AMD EPYC, Intel Xeon).", "r²SCAN+rVV10 relaxation, 3 runs (104 atoms): 91 to 376 s each on 8 vCPUs (Intel Xeon).", "relaxations with a learned potential, and not DFT (104 atoms): 47 s on one shared H100.", "r²SCAN+rVV10 single point, 3 runs (104 atoms): 233 to 286 s each on 8 vCPUs (AMD EPYC).", "rev-vdW-DF2 and RPBE single points, 2 runs (104 atoms): 46 to 56 s each on 8 vCPUs (AMD EPYC, Intel Xeon).", "HSE06 single point, 2 runs (104 atoms): 689 to 854 s each on 8 vCPUs (Intel Xeon).", "run in the DFT code that needed more memory, 2 runs: 1,105 to 1,768 s each on 8 vCPUs (AMD EPYC, Intel Xeon).", "ωB97M-V single point, 2 runs (104 atoms): 1,200 to 3,011 s each on 16 vCPUs (AMD EPYC, Intel Xeon)."]}